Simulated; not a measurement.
{"series": "Exchange of X in NbX5 with H2, in the gas", "what_changes": "the ligand X", "about": "These values are gathered from the members' own records, and the series may have further members that aren't given here. A pair of members is compared in the methods that have both. The methods disagree on it if two put it in opposite orders, each by more than any stated margin, and it's otherwise too close to tell if one is within that margin. Signs are counted likewise. A percentage is null where the mean size is within the margin. Agreement between methods doesn't show that they're right.", "quantities": [{"quantity": "the reaction's enthalpy at 298 K, in kJ/mol", "methods_and_checks": ["Single points, in Gaussian bases, on PBE0-D3(BJ) structures, with shared vibrational and spin–orbit terms. CCSD(T) is in a triple-zeta basis, with MP2's correction to quadruple zeta. A member may never have been made. The check that follows covers only the members that are marked as within it. On 30 measured exchange enthalpies (nearly all the mean, per ligand, of replacing all of a centre's halides, methyls or hydrides with HF or water), ωB97M-V is off by a mean of 5 kJ/mol (11%), and passes the marks that were set beforehand."], "members": [{"member": "NbF5 (X = F)", "ωB97M-V": 151.6, "PBE0-D3(BJ)": 146.6, "r²SCAN-D4": 168.7, "ωB97M(2)": 155.7, "CCSD(T)": 146.1}, {"member": "NbCl5 (X = Cl)", "ωB97M-V": 86.0, "PBE0-D3(BJ)": 92.7, "r²SCAN-D4": 108.2, "ωB97M(2)": 95.5, "CCSD(T)": 88.8}, {"member": "Nb(NMe2)5 (X = NMe2, dimethylamido)", "ωB97M-V": 48.2, "PBE0-D3(BJ)": 43.9, "r²SCAN-D4": 62.1, "ωB97M(2)": 57.8, "CCSD(T)": 61.6}, {"member": "Nb(OEt)5 (X = OEt, ethoxo)", "ωB97M-V": 111.9, "PBE0-D3(BJ)": 106.6, "r²SCAN-D4": 123.1, "ωB97M(2)": 117.8, "CCSD(T)": 117.8}], "agreement": {"margin": 4.0, "all methods": {"on_each_member's_sign": {"agree": 4, "disagree": 0}, "on_each_pair's_order": {"agree": 6, "disagree": 0}}, "PBE0-D3(BJ) against ωB97M-V": {"on_each_member's_sign": {"agree": 4, "disagree": 0}, "on_each_pair's_order": {"agree": 6, "disagree": 0}, "mean_difference": -1.98, "mean_absolute_difference_as_percent_of_the_mean_size": 5.4, "mean_absolute_difference_in_changes_between_members_as_percent_of_their_mean_size": 10.9}, "r²SCAN-D4 against ωB97M-V": {"on_each_member's_sign": {"agree": 4, "disagree": 0}, "on_each_pair's_order": {"agree": 6, "disagree": 0}, "mean_difference": 16.1, "mean_absolute_difference_as_percent_of_the_mean_size": 16.2, "mean_absolute_difference_in_changes_between_members_as_percent_of_their_mean_size": 10.8}, "ωB97M(2) against ωB97M-V": {"on_each_member's_sign": {"agree": 4, "disagree": 0}, "on_each_pair's_order": {"agree": 6, "disagree": 0}, "mean_difference": 7.27, "mean_absolute_difference_as_percent_of_the_mean_size": 7.3, "mean_absolute_difference_in_changes_between_members_as_percent_of_their_mean_size": 6.0}, "CCSD(T) against ωB97M-V": {"on_each_member's_sign": {"agree": 4, "disagree": 0}, "on_each_pair's_order": {"agree": 6, "disagree": 0}, "mean_difference": 4.15, "mean_absolute_difference_as_percent_of_the_mean_size": 6.9, "mean_absolute_difference_in_changes_between_members_as_percent_of_their_mean_size": 17.8}}}, {"quantity": "the saddle point's enthalpy over the separate reactants at 298 K, in kJ/mol", "methods_and_checks": ["Single points, in Gaussian bases, on PBE0-D3(BJ) structures, with shared vibrational and spin–orbit terms. CCSD(T) is in a triple-zeta basis, with MP2's correction to quadruple zeta. A member may never have been made. The check that follows covers only the members that are marked as within it. A check on 9 measured activation energies (of β-hydride elimination from alkyls of B, Al and Ga, and of the decay of SiH4, Si2H6 and GeH4) missed its marks, as only 5 gave a saddle in PBE0. With ωB97M-V added for such saddles, 9 of the same cases give one, and ωB97M-V is off by a mean of 10 kJ/mol (6.3%), and most on Si2H6, whose saddle lies under its products. Its changes between like molecules are 83% off, and too few are clear for a verdict. Any complex of the two reactants isn't calculated here. Where a Lewis acid meets a base such as NH3 or H2O, the barrier from their complex can be higher by 100 kJ/mol or more."], "members": [{"member": "NbF5 (X = F)", "note": "In enthalpy the saddle lies below the separate products, so parting those takes more than this barrier.", "ωB97M-V": 150.1, "PBE0-D3(BJ)": 139.8, "r²SCAN-D4": 141.4, "ωB97M(2)": 152.7, "CCSD(T)": 152.0}, {"member": "NbCl5 (X = Cl)", "ωB97M-V": 108.8, "PBE0-D3(BJ)": 96.7, "r²SCAN-D4": 101.9, "ωB97M(2)": 111.7, "CCSD(T)": 109.9}, {"member": "Nb(NMe2)5 (X = NMe2, dimethylamido)", "ωB97M-V": 98.2, "PBE0-D3(BJ)": 83.2, "r²SCAN-D4": 86.5, "ωB97M(2)": 92.4}, {"member": "Nb(OEt)5 (X = OEt, ethoxo)", "note": "In enthalpy the saddle lies below the separate products, so parting those takes more than this barrier.", "ωB97M-V": 110.1, "PBE0-D3(BJ)": 99.2, "r²SCAN-D4": 100.6, "ωB97M(2)": 110.4, "CCSD(T)": 110.1}], "agreement": {"margin": 4.0, "all methods": {"on_each_member's_sign": {"agree": 4, "disagree": 0}, "on_each_pair's_order": {"agree": 5, "disagree": 0, "too_close_to_tell": 1}}, "PBE0-D3(BJ) against ωB97M-V": {"on_each_member's_sign": {"agree": 4, "disagree": 0}, "on_each_pair's_order": {"agree": 5, "disagree": 0, "too_close_to_tell": 1}, "mean_difference": -12.1, "mean_absolute_difference_as_percent_of_the_mean_size": 10.3, "mean_absolute_difference_in_changes_between_members_as_percent_of_their_mean_size": 9.7}, "r²SCAN-D4 against ωB97M-V": {"on_each_member's_sign": {"agree": 4, "disagree": 0}, "on_each_pair's_order": {"agree": 5, "disagree": 0, "too_close_to_tell": 1}, "mean_difference": -9.2, "mean_absolute_difference_as_percent_of_the_mean_size": 7.9, "mean_absolute_difference_in_changes_between_members_as_percent_of_their_mean_size": 9.7}, "ωB97M(2) against ωB97M-V": {"on_each_member's_sign": {"agree": 4, "disagree": 0}, "on_each_pair's_order": {"agree": 5, "disagree": 0, "too_close_to_tell": 1}, "mean_difference": 0.0, "mean_absolute_difference_as_percent_of_the_mean_size": 2.5, "mean_absolute_difference_in_changes_between_members_as_percent_of_their_mean_size": 18.1}, "CCSD(T) against ωB97M-V": {"on_each_member's_sign": {"agree": 3, "disagree": 0}, "on_each_pair's_order": {"agree": 2, "disagree": 0, "too_close_to_tell": 1}, "mean_difference": 1.0, "mean_absolute_difference_as_percent_of_the_mean_size": 0.8, "mean_absolute_difference_in_changes_between_members_as_percent_of_their_mean_size": 4.6}}}]}